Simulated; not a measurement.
{"formula": "Ti3Si", "space_group": "P4_2/n", "property": "lattice thermal conductivity", "of": {"temperature_K": 600}, "method": {"name": "the phonons' Boltzmann equation with three-phonon, four-phonon and isotope scattering but none by electrons or spins, and wave-like tunnelling between branches, on forces from r²SCAN", "program": "The DFT code, phono3py 4.13 and FourPhonon 1.3, with our own scripts for the force constants", "known_error": "In our test on six metals, against the lattice's part in published calculations that have the electrons' scattering, three came within 15% and three were about 2 to 4 times too high, and four carbides and nitrides that we checked for their high values were 4 to 9 times too high."}, "notes": ["Those differ slightly, which adds to the error of any difference between the runs, and can by itself fail a check.", "The conductivity is a mean over directions, for the perfect lattice as it is at 0 K, whether or not that survives to this temperature.", "The force constants were fitted to the forces in 46 randomly displaced supercells, without the long-range forces of Born charges, which need a gap.", "The forces are those of the antiferromagnetic state that was calculated, at 0 K. Heat that the spins carry is left out, and so is their scattering of phonons. That scattering would lower the lattice's part, above all where the spins are disordered.", "In r²SCAN the crystal has no gap, or one of under 0.1 eV. Heat that electrons carry, which is most of a good metal's, is left out, and so is their scattering of phonons. In our test, InAs, InSb and black phosphorus, whose calculated gaps are under 0.1 eV, came within 13% of their measured conductivities. Cu, TiC and θ-TaN came within 15% of the lattice's part in published calculations that have that scattering, but W was 4 times as high. Al was about 2 to 3.5 times as high as published even without it. TiN, HfN, TaC and NbC, which were checked for their high values, were 4 to 9 times as high as published lattice parts.", "The strongest bonds set the cubic forces' share, which says little of a loosely held atom.", "The carriers' medians are weighted by the heat that each mode carries, and that of the free path needn't be the product of the other two. These medians follow whichever modes still carry the heat, so more scattering can raise them.", "Branches are counted from the lowest at each wavevector.", "The phonons' mesh has 225 wavevectors, and a listed mode's share of the heat is that of all its equivalent wavevectors together. The modes nearest Γ also stand for the longer waves that the mesh misses, so their shares, and those of the lowest frequencies, depend on the mesh.", "Tunnelling between branches is in the conductivity, and is left out of the shares of the heat and of the medians.", "The grains' walls are taken to scatter every phonon. The values by axis within one grain have the bulk crystal's tunnelling.", "An element's sites are numbered in the order in which the structure lists them.", "The heat capacity and the diffusivity too are the vibrations' alone.", "The supercells' electrons are smeared by 0.2 eV, which weakens any anomaly that comes from the Fermi surface.", "Wavevectors q are in the reciprocal axes of the conventional cell.", "The remaining notes are on the crystal's structure and ground state.", "r²SCAN can give a metal moments that are too large, or that the real one lacks, and can choose the wrong order."], "caution": "Some of these results are doubtful; see the notes after them.", "structure": {"origin_choice": 2, "cell": {"a": 10.14, "c": 5.095}, "sites": [["Ti", "8g", 0.0334, 0.5704, 0.2464], ["Ti", "8g", 0.1068, 0.2203, 0.0289], ["Ti", "8g", 0.1414, 0.6677, 0.7167], ["Si", "8g", 0.0456, 0.2063, 0.536]], "relaxed_in": "r²SCAN", "starting_structure": "a calculated one from the Materials Project"}, "values": {"conductivity_W_per_m_K": 4.3, "conductivity_by_axis_W_per_m_K": {"a": 3.9, "b": 3.9, "c": 5.1}, "isotopically_pure_conductivity_W_per_m_K": 4.3, "conductivity_in_100_nm_grains_W_per_m_K": 3.1, "conductivity_by_axis_within_one_100_nm_grain_W_per_m_K": {"a": 2.7, "b": 2.7, "c": 3.8}, "frequency_below_which_heat_is_carried_in_100_nm_grains_cm-1": {"50%": 80, "90%": 175}, "percent_of_heat_by_the_lowest_three_branches_in_100_nm_grains": 60, "lattice_thermal_diffusivity_mm2_per_s": 1.7, "isochoric_heat_capacity_MJ_per_m3_K": 2.46, "heat_carriers": {"median_free_path_nm": 32, "median_speed_km_per_s": 3.6, "median_lifetime_ps": 8.3, "percent_of_heat_capacity_that_carries_half_the_heat": 0.58}, "frequency_below_which_heat_is_carried_cm-1": {"50%": 67, "90%": 149}, "percent_of_heat_by_frequency_cm-1": {"0 to 40": 13, "40 to 60": 22, "60 to 80": 23, "80 to 100": 15, "100 to 120": 12, "120 to 140": 4, "140 to 160": 3, "160 to 180": 2, "180 to 200": 2, "over 200": 4}, "percent_of_heat_by_branch": {"1": 21, "2": 21, "3": 28, "4": 5, "5": 5, "6": 2, "7 to 96": 17}, "modes_that_carry_the_most_heat": [{"branch": 3, "at": "q = (1/5, 0, 0)", "equivalent_wavevectors": 4, "frequency_cm-1": 46, "speed_km_per_s": 6.8, "lifetime_ps": 23, "percent_of_heat": 6.9}, {"branch": 3, "at": "q = (1/5, 0, 1/9)", "equivalent_wavevectors": 8, "frequency_cm-1": 68, "speed_km_per_s": 6.5, "lifetime_ps": 13, "percent_of_heat": 6.2}, {"branch": 3, "at": "q = (1/5, 1/5, 0)", "equivalent_wavevectors": 4, "frequency_cm-1": 66, "speed_km_per_s": 6.6, "lifetime_ps": 15, "percent_of_heat": 3.7}, {"branch": 3, "at": "q = (1/5, 1/5, 1/9)", "equivalent_wavevectors": 8, "frequency_cm-1": 80, "speed_km_per_s": 6.0, "lifetime_ps": 9.4, "percent_of_heat": 3.5}, {"branch": 2, "at": "q = (1/5, 0, 0)", "equivalent_wavevectors": 4, "frequency_cm-1": 27, "speed_km_per_s": 4.0, "lifetime_ps": 32, "percent_of_heat": 3.3}, {"branch": 3, "at": "q = (0, 0, 1/9)", "equivalent_wavevectors": 2, "frequency_cm-1": 52, "speed_km_per_s": 6.9, "lifetime_ps": 18, "percent_of_heat": 3.1}, {"branch": 1, "at": "q = (1/5, 0, 1/9)", "equivalent_wavevectors": 8, "frequency_cm-1": 39, "speed_km_per_s": 3.9, "lifetime_ps": 16, "percent_of_heat": 2.9}, {"branch": 2, "at": "q = (1/5, 0, 1/9)", "equivalent_wavevectors": 8, "frequency_cm-1": 40, "speed_km_per_s": 4.0, "lifetime_ps": 13, "percent_of_heat": 2.5}], "heat_capacity_weighted_anharmonic_linewidth_percent_of_frequency": 1.4, "cubic_forces_at_classical_thermal_displacements_percent_of_harmonic": 20, "four_phonon_percent_of_heat_carrying_phonons_scattering": 7, "tunnelling_percent_of_conductivity": 10}, "ground_state": {"method": "r²SCAN", "program": "dft", "energy_above_hull_meV_per_atom": 8, "magnetic_order": "antiferromagnetic"}, "notes_on_the_results": {"notes": ["Its phonons live so long that scattering by electrons, which is left out, may well dominate. So the conductivity may be several times too high, and fall too fast with temperature.", "The conductivity would be 8% higher without four-phonon scattering, and unchanged in the relaxation-time approximation.", "Our own correction for the longest sound waves, which phono3py's mesh samples poorly, gives 14% of the conductivity.", "Tunnelling isn't calculated again for the mean values without four-phonon scattering, with one isotope of each element and in grains, but is held at 0.44 W/(m K).", "By the fitted force constants, the lowest optical mode at Γ is 93 cm⁻¹, moving the atoms mostly perpendicular to c, with 93% of its kinetic energy on Ti (58% on Ti1 and 28% on Ti3); and the lowest mode of the waves that double the cell, at X, is 62 cm⁻¹, moving the atoms mostly along c, with 85% of its kinetic energy on Ti (31% on Ti3 and 29% on Ti1) and 15% on Si.", "A separate calculation of its harmonic spectrum, by frozen waves, found no imaginary mode at its own wavevectors."]}, "run_times": {"this_property": ["Drawing of randomly displaced supercells: 2 s on 4 vCPUs (Intel Xeon).", "r²SCAN single point, 18 runs (spin-polarised): from 3.8 min (96 atoms, 20 k-points) to 11 min (128 atoms, 20 k-points) on 16 vCPUs (AMD EPYC), summing to 2.0 h.", "r²SCAN single point, 18 runs (160 atoms, spin-polarised): from 5.8 min (12 k-points) to 28 min (32 k-points) on 32 vCPUs, summing to 2.8 h.", "r²SCAN single point, 13 runs (spin-polarised): from 56 min (128 atoms, 18 k-points) to 2.6 h (96 atoms, 36 k-points) on 16 vCPUs (AMD EPYC), summing to 24 h.", "r²SCAN single point (128 atoms, 18 k-points, spin-polarised): 6.0 h on 32 vCPUs (Intel Xeon).", "r²SCAN single point, with its SCF unconverged (128 atoms, 18 k-points, spin-polarised): 3.9 h on 16 vCPUs (AMD EPYC).", "phono3py and FourPhonon, phonon Boltzmann transport with three-phonon scattering and randomly sampled four-phonon processes, after a fit of force constants to given forces (32 atoms, 225 three-phonon q-points): 6.0 min on 16 vCPUs (AMD EPYC).", "Together these used 766 vCPU-hours."]}}